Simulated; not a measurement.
{"formula": "ScSi", "space_group": "Cmcm", "property": "relaxed structure and ground state", "method": {"name": "rev-vdW-DF2", "program": "VASP 6.6.1", "in_general": "The crystal is relaxed with density functional theory in VASP, a plane-wave PAW code, using rev-vdW-DF2, a nonlocal van der Waals functional, with spin. DFT starts from a learned potential's guess (PET-MAD or PET-OMat) where that lies near the starting structure, and from the starting structure too where the guess goes far. A few collinear magnetic orders are tried wherever a moment survives, and the relaxation keeps the starting symmetry unless such an order lowers it. All this is at 0 K, for perfectly ordered crystals, without zero-point energy, spin–orbit coupling or a Hubbard U. VASP gives the energies, forces and stresses, and our own optimiser moves the atoms and the cell, with the stress corrected for the finite cutoff."}, "structure": {"cell": {"a": 3.973, "b": 9.865, "c": 3.657}, "sites": [["Sc", "4c", 0, 0.139, 0.25], ["Si", "4c", 0, 0.4179, 0.25]], "relaxed_in": "rev-vdW-DF2", "starting_structure": "a calculated one from the Materials Project", "before_relaxation": {"space_group": "Cmcm", "cell": {"a": 3.994, "b": 9.907, "c": 3.667}, "sites": [["Sc", "4c", 0, 0.1392, 0.25], ["Si", "4c", 0, 0.4194, 0.25]]}}, "values": {"volume_Å3_per_atom": 17.92, "density_g_per_cm3": 3.38, "formation_energy_eV_per_atom": -0.859, "band_gap_eV": 0.0, "magnetic_order": "none"}, "notes_on_the_results": {"notes": ["Relaxed ScSi: space group Cmcm, 4 atoms in the primitive cell, 17.92 Å³ per atom, 3.38 g/cm³", "Neighbours: Sc has 7 Si (1 at 2.75, 4 at 2.76 and 2 at 2.95 Å) and 8 Sc (2 at 3.30, 4 at 3.48 and 2 at 3.66 Å). Si has 2 Si at 2.44 Å (97° apart) and 7 Sc (1 at 2.75, 4 at 2.76 and 2 at 2.95 Å).", "Formation energy: −0.859 eV per atom, from hcp Sc (space group P6_3/mmc) and Si (space group Fd-3m).", "Magnetism: no moments. No lower state came from starting with parallel spins.", "Band gap (rev-vdW-DF2): none, so it is a metal. The density of states at the Fermi level, averaged over about 0.1 eV, is 0.53 per eV per atom."]}, "run_times": {"this_calculation": ["VASP, rev-vdW-DF2 single point, 3 runs (4 atoms, light settings): from 17 s (75 k-points, spin-polarised) to 28 s (336 k-points, spin-polarised) on 16 vCPUs, summing to 71 s.", "The learned potential PET-OMat, finite-difference Hessian to precondition DFT's relaxation, 2 runs (4 atoms): 7 s each on 4 vCPUs (AMD EPYC).", "VASP, rev-vdW-DF2 relaxation, 2 runs (4 atoms, 3 steps): 83 s (256 k-points) and 3.6 min (1,600 k-points) on 16 vCPUs.", "VASP, rev-vdW-DF2 single point with band energies (4 atoms, 648 k-points, bands at 256 k-points): 63 s on 16 vCPUs (AMD EPYC).", "Together these used 1.9 vCPU-hours."]}}